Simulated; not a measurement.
{"formula": "MnGa2TeO8", "space_group": "Cmmm", "property": "magnetocrystalline anisotropy and orbital moments", "method": {"name": "r²SCAN with spin–orbit coupling, in the projected form, by second variation", "program": "dft", "known_error": "On insulators with first-row d³ or high-spin d⁵ ions in our tests, it missed the measured anisotropy by up to 0.35 meV per magnetic atom. On eight of those in the DFT code, second variation missed by up to 0.13 meV, which was half of that crystal's measured value, and gave the wrong sign for one with a tiny anisotropy. r²SCAN has no unique form for spins that can tilt. On 60 random magnets with small cells, in the DFT code but with older PAW data and coarser k-meshes, the spin–orbit part in its multicollinear form, which we trust less, differed from the projected form's by a median of 21%, and had the other sign for 6. In the projected form, second variation came within 10% of self-consistent runs for 56 of the 58 of those that had both."}, "notes": ["In the calculated order, spins are opposed in half of the Mn–Mn pairs at 4.55 Å and in all at 5.93 Å. The real crystal's pattern can be another.", "The anisotropy is for 0 K, and includes the dipolar energy. We haven't tested the orbital moments against measurements.", "An element's sites are numbered as they come in the structure.", "The remaining notes are on the crystal's structure and ground state.", "In our tests on oxides, the gap in r²SCAN with a U missed measured ones by 0.5 eV on average, and was about as often too wide as too narrow.", "r²SCAN+U can choose the wrong magnetic order, or give one to a crystal that really has none."], "caution": "Some of these results are doubtful; see the notes after them.", "values": {"anisotropy_constant_MJ_per_m3": 0.13, "anisotropy_energy_meV_per_magnetic_atom": 0.1, "easy_axis": "[0.12 1 0]", "hard_axis": "c", "direction_is_clear_of_the_known_error": false, "orbital_moments_μB": {"spins along [0.12 1 0]": {"Mn": -0.016}, "spins along [1 −0.11 0]": {"Mn": -0.019}}}, "structure": {"cell": {"a": 6.274, "b": 6.585, "c": 5.929}, "sites": [["Mn", "2a", 0, 0, 0], ["Ga", "4l", 0, 0.5, 0.2403], ["Te", "2d", 0, 0, 0.5], ["O", "4g", 0.2985, 0, 0], ["O", "4h", 0.3054, 0, 0.5], ["O", "8n", 0, 0.1883, 0.2505]], "relaxed_in": "r²SCAN+U (U = 1.7 eV on Mn)", "starting_structure": "a calculated one from the Alexandria database"}, "ground_state": {"method": "r²SCAN+U", "program": "dft", "energy_above_hull_meV_per_atom": 32, "magnetic_order": "antiferromagnetic"}, "notes_on_the_results": {"notes": ["Spin–orbit coupling is added to the collinear state by second variation. In r²SCAN the spin moments within atomic spheres are Mn ±2.50, O1 ±0.04 μB. This calculation leaves out the U, so its moments and gap differ from the ground state's. Without spin–orbit coupling, and on a rough k-mesh, the gap is about 1.8 eV.", "The easiest direction comes out as [0.12 1 0]. Spins along [1 −0.11 0] cost 0.102 meV per magnetic atom more, and along c, the hardest, 0.193. The barrier between the first two is K = 0.134 MJ/m³. In our tests on insulators semilocal functionals have missed by as much as this K, so which direction is easiest is in some doubt. The order has less symmetry than the crystal, and this is for the domain whose spins are reversed by the shortest step along [1 −1 0] and kept by that along [110].", "In meV per magnetic atom, the energy along [1 −0.11 0] less that along [0.12 1 0] is made of +0.100 from spin–orbit coupling in second variation and +0.002 from the dipolar fields between the atoms (without a sample's shape). Half the change in each element's spin–orbit energy is Mn +0.087, Ga −0.005, Te +0.010, O +0.009. That splits what two elements cause together equally between them, and would add up to the first part if second order were exact.", "Orbital moments are means over a site's atoms, projected on orthogonalised (Löwdin) atomic orbitals, in second variation, and positive where parallel to the atom's spin.", "The dipolar part is summed over the spin density of the run without spin–orbit coupling. It leaves out each atom's field on itself, taking an atom to be all the points that lie nearest to it. With touching spheres as the atoms, it would be +0.010 meV per magnetic atom, in place of +0.002.", "In its projected form, r²SCAN sees the spin density only along the direction that is being tested, so a tilt of the spins away from that direction has no exchange field.", "The finest k-mesh has 360 points, with a smearing of 0.05 eV. The directions are compared by their free energies at that smearing. The PAW data and the cutoff, of 594 eV, are the defaults of the DFT code."]}, "run_times": {"this_property": ["r²SCAN single point (24 atoms, 45 k-points, spin-polarised): 18 s on 4 vCPUs (Intel Xeon).", "NumPy and SciPy, dipolar sum over the spin density: 13 s on 4 vCPUs (Intel Xeon).", "r²SCAN single point with force-theorem magnetic anisotropy, continued from the converged state (24 atoms, 45 k-points, 360-point k-mesh for the non-self-consistent bands, spin-polarised): 4.1 min on 4 vCPUs (Intel Xeon).", "Together these used 19 vCPU-minutes."]}}